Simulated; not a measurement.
{"formula": "YCoAl2", "space_group": "Cmcm", "property": "surface energy and work function", "of": {"face": "(0 0 1)", "termination": "Al, with YCo at 1.35 Å beneath it as cut"}, "method": {"name": "r²SCAN on a slab", "program": "dft", "known_error": "In our r²SCAN tests, work functions were 0.2 eV too low on average and up to 0.7 (37 faces of 16 crystals), and five elements' mean surface energies within 21% of measurement; compounds' are untested."}, "notes": ["The slab has no spin, so any moment that Co would take up at the face is left out.", "The surface stress is rough: in our test on one face of a metal, it went from 0.8 to 1.9 N/m with the mesh and the thickness.", "The cut breaks 19.7 Y–Al (3.12 Å), 9.9 Al–Al (2.76 Å), 9.9 Co–Al (2.45 Å) and 4.9 Y–Y (3.67 Å) bonds per nm², for the two new faces together.", "The slab is bare and stoichiometric. A learned potential (PET-OMat) chose its cut and starting positions, from which r²SCAN relaxed it. A reconstruction may have been missed, and no other thickness was tried.", "The remaining notes are on the crystal's structure and ground state.", "r²SCAN puts the magnetic metals Cr, Fe and Co too low in energy beside many of their compounds, so one that has been made can seem unstable, most of all where that element is among its competing phases."], "structure": {"cell": {"a": 4.004, "b": 10.134, "c": 6.959}, "sites": [["Y", "4c", 0, 0.0581, 0.25], ["Co", "4c", 0, 0.7843, 0.25], ["Al", "8f", 0, 0.3352, 0.0568]], "relaxed_in": "r²SCAN", "starting_structure": "a calculated one from the Materials Project", "slab": {"atoms": 16, "thickness_A": 13.9, "surface_cell": {"a": 4.0, "b": 5.45, "gamma": 68.4}}}, "values": {"surface_energy_J_per_m2": 1.68, "work_function_eV": 4.05, "tensile_surface_stress_averaged_over_directions_N_per_m": 1.3, "outer_atoms_move_out_from_slab_middle_A": {"Al": -0.12}}, "ground_state": {"method": "r²SCAN", "program": "dft", "energy_above_hull_meV_per_atom": 15, "magnetic_order": "none"}, "run_times": {"this_property": ["The learned potential PET-OMat, first guess at the structure, which DFT may not use (8 atoms): 13 s on 4 vCPUs (AMD EPYC).", "The learned potential PET-OMat, screening and relaxations of candidate slabs, 3 runs (at most 112 atoms): from 31 s (1 face) to 1.8 min (13 faces) on 16 vCPUs, summing to 2.9 min.", "r²SCAN relaxation in a fixed cell (24 atoms, 54 k-points, cell with vacuum, 5 steps): 2.2 min on 4 vCPUs (Intel Xeon Platinum 8488C).", "r²SCAN single point, 2 runs: 34 s (8 atoms, 1,456 k-points) and 99 s (24 atoms, 112 k-points, cell with vacuum) on 4 vCPUs (Intel Xeon 6975P-C).", "r²SCAN relaxation in a fixed cell, 2 runs (cell with vacuum): 15 s (16 atoms, 81 k-points, 4 steps) and 76 s (48 atoms, 24 k-points, 6 steps) on 16 vCPUs (AMD EPYC).", "r²SCAN single point, 4 runs: from 14 s (8 atoms, 1,960 k-points) to 48 s (48 atoms, 48 k-points, cell with vacuum) on 16 vCPUs (AMD EPYC), summing to 1.9 min.", "Together these used 2.0 vCPU-hours.", "These runs were for 3 cuts of its faces together."]}}